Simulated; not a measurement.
{"material": "A free film of polar orthorhombic (Pca2₁) ZrO2 with (110) faces, 8 layers of cations thick, at its crystal's own lattice, with 3 × (HF taken up) on each face of the cell", "series": ["A free film of polar orthorhombic (Pca2₁) ZrO2 with (110) faces, 8 layers of cations thick, at its crystal's own lattice, with both faces ended alike. What changes is the ending.", "A free film of a compound in the phase polar orthorhombic (Pca2₁) with (110) faces, 8 layers of cations thick, at its crystal's own lattice, with 3 × (HF taken up) on each face of the cell. What changes is the compound.", "A free film of ZrO2 with faces that come from the fluorite cube's {110}, 8 layers of cations thick, at its crystal's own lattice, with 3 × (HF taken up) on each face of the cell. What changes is the phase and its face.", "A free film of polar orthorhombic (Pca2₁) ZrO2 with (110) faces, 8 layers of cations thick, at its crystal's own lattice, with n × (HF taken up) on each face of the cell. What changes is the number n."], "method": "Plane-wave PAW DFT in VASP 6.6.1, with static nuclei and a 600 eV cutoff, on a neutral periodic film of Zr16O32F6H6 with 14 Å of vacuum and a dipole correction. It was cut from the crystal's r²SCAN+rVV10 structure (indexed on a cell of 5.273, 5.062 and 5.085 Å at 90.0°, 90.0° and 90.0°), with a face of 5.085 × 7.310 Å at 90.0°. Energies are on a 2×1 k-mesh that is shifted off Γ. Levels are on a 2×2 one with Γ, which can miss a band's edge, and so are HSE06's energies, as differences from r²SCAN+rVV10's. One-shot HSE06 is HSE06's energy and levels on r²SCAN+rVV10's orbitals, without self-consistency. There is no vibrational energy, substrate or electrode. The learned potential PET-MAD, with an electrostatic term of ours, relaxed 544 arrangements of a face on 1 cut of the crystal, with the inside held, and then 43 whole films. With its steps, r²SCAN+rVV10 relaxed 3 structures, and this is the lowest that keeps the phase. The others ended +0.07 and +0.19 eV from it. No larger cell was searched, and no other phase unless the film fell into it. Every atom was free, with no symmetry. The other functionals' values are single points on that structure and on its crystal's. By our own marks, a film keeps its phase if at most a twentieth of its middle layers' bonds break, as few are new, and as vectors they lie within 0.35 Å of the crystal's on average. A bond that moves by over 1.2 Å counts as broken.", "known_errors": ["We have no measured energy for this sort of ending.", "The crystals' ionisation energies in HSE06, one-shot or self-consistent, against 9 from photoemission on oxides and GaN: 7% off on average (our mark is 10%), and 3 are too large in size; the changes between them are 71% off (mark 50%), and 24 of 27 go the right way. This missed our marks.", "A search with twice the effort, from another seed, found a lower form, by over 0.02 J/m², in 3 of 34 films with an ending or moved ions that keep their phase. The largest gain was 0.09 J/m², or 8% of their mean surface energy.", "The records give the forms so found, but a film with no such start may have missed as much.", "With hydrogen on the faces, the levels depend on which of several nearly tied arrangements is lowest. In 33 of our first 94 watered films with several forms, those within 0.1 eV of each other differed by over 0.5 eV in the vacuum's step, and by up to 1.9 eV, or 30% of an ionisation energy.", "In PBEsol, Quantum ESPRESSO's energies for each area differ from VASP's by 1.1% on average, in 82 of our bare films.", "On average over the 319 of our bare ZrO2 films that had both, one-shot HSE06 differs from self-consistent HSE06 by 0.2% in the energy for each area, +0.05 eV (+0.6%) in the ionisation energy and +0.12 eV (+2.4%) in the gap."], "thickness_at_the_crystal's_density_nm": 1.46, "r²SCAN+rVV10_phase": "Of the 78 bonds that its middle has as cut, it has broken 0, and it has made 0 new. As vectors they lie 0.06 Å from the crystal's. The coordination there is 6.7. So it keeps its phase.", "energies": {"about": "The film's energy over that of its crystal and the gases, for the area of its two faces, so it's their mean. The cell takes up 6 HF, as free molecules at 0 K.", "surface_energy_J_per_m2": {"r²SCAN+rVV10": -0.971, "r²SCAN": -1.07, "PBEsol": -0.984, "LDA": -1.19, "one-shot HSE06": -0.968}, "the_compound's_usual_phase": "monoclinic (P2₁/c)", "the_film's_energy_over_that_phase's_crystal_and_the_gases_meV_per_cation": {"r²SCAN+rVV10": -246.7, "r²SCAN": -260.3, "PBEsol": -233.2, "LDA": -305.1, "one-shot HSE06": -218.3}, "its_own_crystal's_part_of_that_meV_per_cation": {"r²SCAN+rVV10": 34.8, "r²SCAN": 50.0, "PBEsol": 52.3, "LDA": 40.1, "one-shot HSE06": 62.4}, "coverage": "8.07 × (HF taken up) per nm²", "energy_of_the_change_from_the_bare_film_eV": {"for": "each (HF taken up)", "r²SCAN+rVV10": -2.208, "r²SCAN": -2.106, "PBEsol": -1.942, "LDA": -2.252, "one-shot HSE06": -1.933, "methods_agree_on_the_sign": "yes"}}, "r²SCAN+rVV10_stress": {"about": "The film's stress beyond its crystal's, as the mean of its two faces. It's positive where a face would shrink, and x is along the cell's first axis.", "surface_stress_N_per_m": {"xx": -0.08, "yy": -0.19, "xy": 0.0}}, "r²SCAN+rVV10_polarisation": {"cations'_mean_shift_against_the_anions_along_x_y_and_the_normal_A": {"in_the_crystal": [-0.289, 0.0, 0.0], "in_the_film's_middle": [-0.271, 0.0, 0.0]}, "about_that_shift": "The film's is the crystal's, plus the mean change in each middle cation's offset from the centre of the 8 anions that are its nearest in the unstrained crystal.", "that_shift_in_the_middle_along_the_crystal's_as_percent_of_it": 94}, "levels_eV": {"the_top's_vacuum_over_the_bottom's": {"r²SCAN+rVV10": 0.0, "r²SCAN": 0.0, "PBEsol": 0.01, "LDA": 0.01}, "about_the_edges": "Against the vacuum beside each face. The film's own edges are its last filled and first empty levels, wherever in the film they lie. The crystal's edges are those of the bulk, placed by the mean potential at the middle layers' cations, so they leave out surface states and confinement.", "the_film's_own_edges": {"r²SCAN+rVV10": {"top": {"ionisation_energy": 7.9, "electron_affinity": 3.37}, "bottom": {"ionisation_energy": 7.9, "electron_affinity": 3.37}, "gap": 4.53}, "one-shot HSE06": {"top": {"ionisation_energy": 8.65, "electron_affinity": 2.9}, "bottom": {"ionisation_energy": 8.65, "electron_affinity": 2.9}, "gap": 5.75}}, "the_crystal's_edges": {"r²SCAN+rVV10": {"top": {"ionisation_energy": 7.87, "electron_affinity": 3.48}, "bottom": {"ionisation_energy": 7.87, "electron_affinity": 3.49}, "gap": 4.38}, "one-shot HSE06": {"top": {"ionisation_energy": 8.61, "electron_affinity": 3.0}, "bottom": {"ionisation_energy": 8.61, "electron_affinity": 3.01}, "gap": 5.61}}, "change_in_the_crystal's_ionisation_energy_from_the_bare_film_as_the_faces'_mean": {"r²SCAN+rVV10": 1.76, "one-shot HSE06": 1.76, "methods_agree_on_the_sign": "yes"}}, "r²SCAN+rVV10_structure": {"about": "Coordinations are Hoppe's effective ones, with their weighted bond lengths. An anion's charge is Bader's, with its hydrogens'. A face's anions are those down to 1.2 Å under its outer layer of cations.", "space_group_within_0.05_A": "P2_1", "its_cut_leaves_two_like_faces": true, "the_crystal": {"coordination": 6.8, "bond_A": 2.148, "bader_charge_e": 2.68, "anions": ["4 O on 3 cations at 2.12 Å, -1.33 e", "4 O on 4 cations at 2.19 Å, -1.35 e"]}, "layers_of_cations_from_the_top": {"coordination": [6.5, 6.4, 6.7, 6.7, 6.7, 6.7, 6.4, 6.5], "bond_A": [2.115, 2.132, 2.147, 2.144, 2.144, 2.146, 2.132, 2.115], "bader_charge_e": [2.74, 2.69, 2.68, 2.68, 2.68, 2.68, 2.69, 2.74]}, "spacings_between_them_A": [1.645, 2.02, 1.637, 2.029, 1.637, 2.02, 1.645], "their_changes_from_the_crystal's_percent": [2.7, -1.5, 2.2, -1.1, 2.3, -1.5, 2.8], "each_face's_anions_and_any_foreign_ones_inside": {"top": ["2 F on 1 cation at 1.98 Å, -0.74 e", "1 F on 2 cations at 2.18 Å, -0.78 e", "3 O on 3 cations at 2.10 Å, -1.31 e", "1 OH on 3 cations at 2.29 Å, -0.68 e", "1 OH2 on 1 cation at 2.25 Å, +0.05 e"], "bottom": ["2 F on 1 cation at 1.98 Å, -0.74 e", "1 F on 2 cations at 2.18 Å, -0.78 e", "3 O on 3 cations at 2.10 Å, -1.31 e", "1 OH on 3 cations at 2.29 Å, -0.68 e", "1 OH2 on 1 cation at 2.25 Å, +0.05 e"]}, "cell_A": [[5.085, 0.0, 0.0], [0.0, 7.31, 0.0], [0.0, 0.0, 30.7]], "fractional_positions": {"H": "0.5407 0.9676 0.7723; 0.2963 0.8423 0.7614; 0.3741 0.5115 0.7434; 0.8738 0.7304 0.2566; 0.7952 0.3997 0.2386; 0.0393 0.2743 0.2277", "O": "0.4910 0.8438 0.7636; 0.4866 0.5195 0.7181; 0.9732 0.5066 0.7035; 0.6249 0.0078 0.6859; 0.1069 0.8078 0.6714; 0.5026 0.3052 0.6476; 0.5965 0.6838 0.6445; 0.0053 0.2676 0.6418; 0.5011 0.0071 0.5960; 0.0962 0.6013 0.5953; 0.0015 0.9804 0.5905; 0.6009 0.4840 0.5681; 0.1035 0.2795 0.5511; 0.4974 0.7794 0.5285; 0.6047 0.1594 0.5242; 0.9971 0.7561 0.5229; 0.4972 0.4856 0.4771; 0.1047 0.0823 0.4757; 0.9973 0.4623 0.4715; 0.6035 0.9623 0.4488; 0.1004 0.7578 0.4318; 0.5014 0.2614 0.4094; 0.5957 0.6406 0.4046; 0.0008 0.2345 0.4039; 0.5052 0.9744 0.3582; 0.0958 0.5577 0.3555; 0.0024 0.9365 0.3523; 0.6064 0.4340 0.3285; 0.1246 0.2339 0.3141; 0.4727 0.7353 0.2965; 0.9861 0.7223 0.2818; 0.9899 0.3981 0.2364", "F": "0.6592 0.2080 0.7629; 0.9931 0.8134 0.7586; 0.1260 0.1431 0.7139; 0.6255 0.0987 0.2860; 0.4921 0.4285 0.2413; 0.1575 0.0336 0.2371", "Zr": "0.7565 0.7573 0.7086; 0.7519 0.2738 0.7027; 0.2416 0.5309 0.6541; 0.2621 0.0424 0.6501; 0.7518 0.2391 0.5880; 0.7447 0.7532 0.5846; 0.2463 0.0092 0.5349; 0.2469 0.5250 0.5311; 0.7468 0.7166 0.4689; 0.7462 0.2325 0.4650; 0.2445 0.4885 0.4153; 0.2517 0.0026 0.4119; 0.7619 0.1995 0.3498; 0.7412 0.7110 0.3458; 0.2515 0.9680 0.2972; 0.2559 0.4845 0.2913"}}, "run_times": ["a crystal's r²SCAN+rVV10 relaxation in VASP, with steps from PET-MAD, 2 runs (12 atoms): 274 to 1,361 s each on 16 vCPUs (AMD EPYC).", "a search of the faces with the learned potential PET-MAD, 5 runs (48 to 60 atoms): 100 to 282 s each on 16 vCPUs (AMD EPYC, Intel Xeon).", "a film's r²SCAN+rVV10 relaxation in VASP, with steps from PET-MAD, 4 runs (48 to 60 atoms): 347 to 826 s each on 16 vCPUs (AMD EPYC, Intel Xeon).", "relaxations with the learned potential PET-MAD, 4 runs (48 to 60 atoms): 33 to 105 s each on 8 vCPUs (AMD EPYC, Intel Xeon).", "a film's single points in VASP, in r²SCAN+rVV10, r²SCAN, PBEsol and the LDA, with Bader's charges by critic2, 2 runs (48 to 60 atoms): 791 to 1,102 s each on 16 vCPUs (AMD EPYC).", "a film's one-shot HSE06 single point in VASP, after one in r²SCAN+rVV10, 2 runs (48 to 60 atoms): 756 to 1,681 s each on 16 vCPUs (AMD EPYC, Intel Xeon).", "a crystal's single points in VASP, in r²SCAN+rVV10, r²SCAN, PBEsol and the LDA, with Bader's charges by critic2 (12 atoms): 159 s on 8 vCPUs (AMD EPYC).", "a crystal's one-shot HSE06 single point in VASP, after one in r²SCAN+rVV10, 3 runs (12 atoms): 171 to 278 s each on 8 vCPUs (AMD EPYC).", "a crystal's single points in VASP, in r²SCAN+rVV10, r²SCAN, PBEsol and the LDA, with Bader's charges by critic2, 2 runs (12 atoms): 179 to 240 s each on 16 vCPUs (AMD EPYC).", "a film's HSE06 single point in VASP, after one in r²SCAN+rVV10 (48 atoms): 3,651 s on 32 vCPUs (AMD EPYC).", "a crystal's HSE06 single point in VASP, after one in r²SCAN+rVV10 (12 atoms): 888 s on 32 vCPUs (AMD EPYC).", "a molecule's r²SCAN+rVV10 relaxation in VASP, and its single points in the other functionals (2 atoms): 496 s on 16 vCPUs (AMD EPYC)."]}